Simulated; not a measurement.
{"series": "Core levels after adsorption of CoCp(CO)2 on α-Al₂O₃(0001)", "what_changes": "how the surface is ended", "about": "These values are gathered from the members' own records, and the series may have further members that aren't given here. A pair of members is compared in the methods that have both. The methods disagree on it if two put it in opposite orders, each by more than any stated margin, and it's otherwise too close to tell if one is within that margin. Signs are counted likewise. A percentage is null where the mean size is within the margin. Agreement between methods doesn't show that they're right.", "quantities": [{"quantity": "Co 2p3/2 binding energy from the clean face's vacuum level, in eV", "methods_and_checks": ["Plane-wave PAW DFT in VASP 6.6.1, as the difference of total energies with and without a core hole, corrected on a surface for the hole's periodic images. Each functional takes the same structure, which r²SCAN+rVV10 in our DFT code relaxed, mostly from a learned potential's proposal. Each element's binding energies are tied to one measured line, so the functionals' agreement on their size shows little, and it's their changes between members that test them. The runs have a frozen core, and on our test molecules r²SCAN's 2p shifts of Al, Si, P and S were on average 6 to 7% larger than all-electron PySCF's, by up to 0.6 eV, and some metals' were off by as large a share or more. A small shift whose initial- and final-state parts nearly cancel can be off by a larger one. A member with unlike atoms of an element gives the sort that its note names. Unless the quantity names an element, that atom can be of another element from one member to the next, as the one that binds comes first. Outside metals each face has its own zero, its vacuum level, so a change of binding energy between faces includes that of their potentials, and spectra wouldn't show it as it stands. Members can differ in their site and coverage, and their own records have the known errors."], "members": [{"member": "bare α-Al₂O₃(0001)", "note": "2p3/2 of Co in CoCp(CO)2, bonded to 7 C; its own record has a doubt; its sort is unchecked against measurements. Its energy was slow to settle, probably as electrons drifted into a level that the hole pulls down, so every functional's value may include some or all of that transfer.", "HSE06": 787.12, "PBEsol": 786.95}, {"member": "hydroxylated α-Al₂O₃(0001), with 15.3 bridging OH per nm²", "note": "2p3/2 of Co in CoCp(CO)2 (which has no bond to the surface), bonded to 7 C; its sort is unchecked against measurements", "r²SCAN": 785.77, "HSE06": 785.76, "PBEsol": 785.69}]}, {"quantity": "shift from free CoCp(CO)2's Co bonded to 7 C, in eV", "methods_and_checks": ["Plane-wave PAW DFT in VASP 6.6.1, as the difference of total energies with and without a core hole, corrected on a surface for the hole's periodic images. Each functional takes the same structure, which r²SCAN+rVV10 in our DFT code relaxed, mostly from a learned potential's proposal. Each element's binding energies are tied to one measured line, so the functionals' agreement on their size shows little, and it's their changes between members that test them. The runs have a frozen core, and on our test molecules r²SCAN's 2p shifts of Al, Si, P and S were on average 6 to 7% larger than all-electron PySCF's, by up to 0.6 eV, and some metals' were off by as large a share or more. A small shift whose initial- and final-state parts nearly cancel can be off by a larger one. A member with unlike atoms of an element gives the sort that its note names. Unless the quantity names an element, that atom can be of another element from one member to the next, as the one that binds comes first. Outside metals each face has its own zero, its vacuum level, so a change of binding energy between faces includes that of their potentials, and spectra wouldn't show it as it stands. Members can differ in their site and coverage, and their own records have the known errors."], "members": [{"member": "bare α-Al₂O₃(0001)", "note": "2p3/2 of Co in CoCp(CO)2, bonded to 7 C; counted from free CoCp(CO)2's Co bonded to 7 C; its own record has a doubt; its sort is unchecked against measurements. Its energy was slow to settle, probably as electrons drifted into a level that the hole pulls down, so every functional's value may include some or all of that transfer.", "HSE06": 0.64, "PBEsol": 0.52}, {"member": "hydroxylated α-Al₂O₃(0001), with 15.3 bridging OH per nm²", "note": "2p3/2 of Co in CoCp(CO)2 (which has no bond to the surface), bonded to 7 C; counted from free CoCp(CO)2's Co bonded to 7 C; its sort is unchecked against measurements", "HSE06": -0.71, "PBEsol": -0.74}]}, {"quantity": "O 1s binding energy from the clean face's vacuum level, in eV", "methods_and_checks": ["Plane-wave PAW DFT in VASP 6.6.1, as the difference of total energies with and without a core hole, corrected on a surface for the hole's periodic images. Each functional takes the same structure, which r²SCAN+rVV10 in our DFT code relaxed, mostly from a learned potential's proposal. Each element's binding energies are tied to one measured line, so the functionals' agreement on their size shows little, and it's their changes between members that test them. The runs have a frozen core, and on our test molecules r²SCAN's 2p shifts of Al, Si, P and S were on average 6 to 7% larger than all-electron PySCF's, by up to 0.6 eV, and some metals' were off by as large a share or more. A small shift whose initial- and final-state parts nearly cancel can be off by a larger one. A member with unlike atoms of an element gives the sort that its note names. Unless the quantity names an element, that atom can be of another element from one member to the next, as the one that binds comes first. Outside metals each face has its own zero, its vacuum level, so a change of binding energy between faces includes that of their potentials, and spectra wouldn't show it as it stands. Members can differ in their site and coverage, and their own records have the known errors."], "members": [{"member": "bare α-Al₂O₃(0001)", "note": "1s of O in CoCp(CO)2, bonded to C, and to Al of the surface; its own record has a doubt; its sort is unchecked against measurements. Its energy was slow to settle, probably as electrons drifted into a level that the hole pulls down, so every functional's value may include some or all of that transfer.", "HSE06": 539.86, "PBEsol": 539.84}, {"member": "hydroxylated α-Al₂O₃(0001), with 15.3 bridging OH per nm²", "note": "1s of O in CoCp(CO)2 (which has no bond to the surface), bonded to C; its sort is unchecked against measurements", "r²SCAN": 538.33, "HSE06": 538.39, "PBEsol": 538.34}]}, {"quantity": "shift from free CoCp(CO)2's O bonded to C, in eV", "methods_and_checks": ["Plane-wave PAW DFT in VASP 6.6.1, as the difference of total energies with and without a core hole, corrected on a surface for the hole's periodic images. Each functional takes the same structure, which r²SCAN+rVV10 in our DFT code relaxed, mostly from a learned potential's proposal. Each element's binding energies are tied to one measured line, so the functionals' agreement on their size shows little, and it's their changes between members that test them. The runs have a frozen core, and on our test molecules r²SCAN's 2p shifts of Al, Si, P and S were on average 6 to 7% larger than all-electron PySCF's, by up to 0.6 eV, and some metals' were off by as large a share or more. A small shift whose initial- and final-state parts nearly cancel can be off by a larger one. A member with unlike atoms of an element gives the sort that its note names. Unless the quantity names an element, that atom can be of another element from one member to the next, as the one that binds comes first. Outside metals each face has its own zero, its vacuum level, so a change of binding energy between faces includes that of their potentials, and spectra wouldn't show it as it stands. Members can differ in their site and coverage, and their own records have the known errors."], "members": [{"member": "bare α-Al₂O₃(0001)", "note": "1s of O in CoCp(CO)2, bonded to C, and to Al of the surface; counted from free CoCp(CO)2's O bonded to C; its own record has a doubt; its sort is unchecked against measurements. Its energy was slow to settle, probably as electrons drifted into a level that the hole pulls down, so every functional's value may include some or all of that transfer.", "HSE06": 0.75, "PBEsol": 0.75}, {"member": "hydroxylated α-Al₂O₃(0001), with 15.3 bridging OH per nm²", "note": "1s of O in CoCp(CO)2 (which has no bond to the surface), bonded to C; counted from free CoCp(CO)2's O bonded to C; its sort is unchecked against measurements", "HSE06": -0.71, "PBEsol": -0.74}]}, {"quantity": "C 1s binding energy from the clean face's vacuum level, in eV", "methods_and_checks": ["Plane-wave PAW DFT in VASP 6.6.1, as the difference of total energies with and without a core hole, corrected on a surface for the hole's periodic images. Each functional takes the same structure, which r²SCAN+rVV10 in our DFT code relaxed, mostly from a learned potential's proposal. Each element's binding energies are tied to one measured line, so the functionals' agreement on their size shows little, and it's their changes between members that test them. The runs have a frozen core, and on our test molecules r²SCAN's 2p shifts of Al, Si, P and S were on average 6 to 7% larger than all-electron PySCF's, by up to 0.6 eV, and some metals' were off by as large a share or more. A small shift whose initial- and final-state parts nearly cancel can be off by a larger one. A member with unlike atoms of an element gives the sort that its note names. Unless the quantity names an element, that atom can be of another element from one member to the next, as the one that binds comes first. Outside metals each face has its own zero, its vacuum level, so a change of binding energy between faces includes that of their potentials, and spectra wouldn't show it as it stands. Members can differ in their site and coverage, and their own records have the known errors."], "members": [{"member": "bare α-Al₂O₃(0001)", "note": "1s of C in CoCp(CO)2, bonded to O and Co; its own record has a doubt; its sort is unchecked against measurements. Its energy was slow to settle, probably as electrons drifted into a level that the hole pulls down, so every functional's value may include some or all of that transfer. Its values, but for PBEsol's, are from a second start, which stops sooner, with less transfer of electrons, and where a transfer is real the first may be the better.", "HSE06": 293.65, "PBEsol": 293.27}, {"member": "hydroxylated α-Al₂O₃(0001), with 15.3 bridging OH per nm²", "note": "1s of C in CoCp(CO)2 (which has no bond to the surface), bonded to H, 2 C and Co; its sort is unchecked against measurements", "r²SCAN": 290.01, "HSE06": 289.98, "PBEsol": 290.08}]}, {"quantity": "shift from free CoCp(CO)2's C bonded to O and Co, in eV", "methods_and_checks": ["Plane-wave PAW DFT in VASP 6.6.1, as the difference of total energies with and without a core hole, corrected on a surface for the hole's periodic images. Each functional takes the same structure, which r²SCAN+rVV10 in our DFT code relaxed, mostly from a learned potential's proposal. Each element's binding energies are tied to one measured line, so the functionals' agreement on their size shows little, and it's their changes between members that test them. The runs have a frozen core, and on our test molecules r²SCAN's 2p shifts of Al, Si, P and S were on average 6 to 7% larger than all-electron PySCF's, by up to 0.6 eV, and some metals' were off by as large a share or more. A small shift whose initial- and final-state parts nearly cancel can be off by a larger one. A member with unlike atoms of an element gives the sort that its note names. Unless the quantity names an element, that atom can be of another element from one member to the next, as the one that binds comes first. Outside metals each face has its own zero, its vacuum level, so a change of binding energy between faces includes that of their potentials, and spectra wouldn't show it as it stands. Members can differ in their site and coverage, and their own records have the known errors."], "members": [{"member": "bare α-Al₂O₃(0001)", "note": "1s of C in CoCp(CO)2, bonded to O and Co; counted from free CoCp(CO)2's C bonded to O and Co; its own record has a doubt; its sort is unchecked against measurements. Its energy was slow to settle, probably as electrons drifted into a level that the hole pulls down, so every functional's value may include some or all of that transfer. Its values, but for PBEsol's, are from a second start, which stops sooner, with less transfer of electrons, and where a transfer is real the first may be the better.", "HSE06": 0.43, "PBEsol": 0.41}, {"member": "hydroxylated α-Al₂O₃(0001), with 15.3 bridging OH per nm²", "note": "1s of C in CoCp(CO)2 (which has no bond to the surface), bonded to O and Co; counted from free CoCp(CO)2's C bonded to O and Co; its own record has a doubt; its sort is unchecked against measurements. Its energy was slow to settle, probably as electrons drifted into a level that the hole pulls down, so every functional's value may include some or all of that transfer.", "HSE06": -0.72, "PBEsol": -0.73}]}, {"quantity": "shift from free CoCp(CO)2's C bonded to H, 2 C and Co, in eV", "methods_and_checks": ["Plane-wave PAW DFT in VASP 6.6.1, as the difference of total energies with and without a core hole, corrected on a surface for the hole's periodic images. Each functional takes the same structure, which r²SCAN+rVV10 in our DFT code relaxed, mostly from a learned potential's proposal. Each element's binding energies are tied to one measured line, so the functionals' agreement on their size shows little, and it's their changes between members that test them. The runs have a frozen core, and on our test molecules r²SCAN's 2p shifts of Al, Si, P and S were on average 6 to 7% larger than all-electron PySCF's, by up to 0.6 eV, and some metals' were off by as large a share or more. A small shift whose initial- and final-state parts nearly cancel can be off by a larger one. A member with unlike atoms of an element gives the sort that its note names. Unless the quantity names an element, that atom can be of another element from one member to the next, as the one that binds comes first. Outside metals each face has its own zero, its vacuum level, so a change of binding energy between faces includes that of their potentials, and spectra wouldn't show it as it stands. Members can differ in their site and coverage, and their own records have the known errors."], "members": [{"member": "bare α-Al₂O₃(0001)", "note": "1s of C in CoCp(CO)2, bonded to H, 2 C and Co; counted from free CoCp(CO)2's C bonded to H, 2 C and Co; its sort is unchecked against measurements", "r²SCAN": 0.0, "HSE06": 0.01, "PBEsol": -0.05}, {"member": "hydroxylated α-Al₂O₃(0001), with 15.3 bridging OH per nm²", "note": "1s of C in CoCp(CO)2 (which has no bond to the surface), bonded to H, 2 C and Co; counted from free CoCp(CO)2's C bonded to H, 2 C and Co (the one at 290.84 eV in r²SCAN, 1.40, 1.44 and 2.09 Å from its heavy neighbours); its sort is unchecked against measurements. Of its like atoms that share a line, only the one with the hole gives the shift. They differ in the gas, so a step to another member can include a change of atom.", "r²SCAN": -0.83, "HSE06": -0.83, "PBEsol": -0.87}], "agreement": {"margin": 0.1, "all methods": {"on_each_member's_sign": {"agree": 1, "disagree": 0, "too_close_to_tell": 1}, "on_each_pair's_order": {"agree": 1, "disagree": 0}}, "HSE06 against r²SCAN": {"on_each_member's_sign": {"agree": 1, "disagree": 0, "too_close_to_tell": 1}, "on_each_pair's_order": {"agree": 1, "disagree": 0}, "mean_difference": 0.005, "mean_absolute_difference_as_percent_of_the_mean_size": 1.2, "mean_absolute_difference_in_changes_between_members_as_percent_of_their_mean_size": 1.2}, "PBEsol against r²SCAN": {"on_each_member's_sign": {"agree": 1, "disagree": 0, "too_close_to_tell": 1}, "on_each_pair's_order": {"agree": 1, "disagree": 0}, "mean_difference": -0.045, "mean_absolute_difference_as_percent_of_the_mean_size": 10.8, "mean_absolute_difference_in_changes_between_members_as_percent_of_their_mean_size": 1.2}}}]}